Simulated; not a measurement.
{"formula": "CsTlCu2Se2", "space_group": "Cmcm", "property": "Bader charges", "method": {"name": "r²SCAN+rVV10, with Bader's analysis of the density", "program": "our DFT code", "known_error": "In our tests on over 100 crystals, our DFT code's and VASP's mean charges of an element differed by 0.01 e in the median, and by about 0.3 e at most, in perchlorates, where our DFT code's match a calculation with all the electrons."}, "notes": ["A Bader charge is not an oxidation state: in a salt it's usually smaller, and in an alloy it also counts how the atoms share the space.", "Our own script averages the atoms' charges, and gives any maximum of the density on a bond between two like atoms of a non-metal or metalloid to those atoms.", "The values leave out spin–orbit coupling.", "The remaining notes are on the crystal's structure and ground state.", "r²SCAN+rVV10 puts Cu's and Ag's filled d levels too high, so such a compound's gap is typically 0.6 to 1.1 eV too narrow, and can close.", "With spin–orbit coupling a gap in r²SCAN+rVV10 is usually too narrow, so it needn't be nearer the real one than the gap without."], "caution": "The crystal's structure or ground state is in some doubt; see the notes after the results.", "values": {"mean_charges_e": {"Cs": 0.77, "Tl": 0.45, "Cu": 0.19, "Se": -0.81}, "mean_basin_volumes_Å3": {"Cs": 37.0, "Tl": 30.8, "Cu": 17.3, "Se": 34.5}}, "structure": {"cell": {"a": 9.601, "b": 13.452, "c": 5.309}, "sites": [["Cs", "4c", 0, 0.1477, 0.25], ["Tl", "4c", 0, 0.643, 0.25], ["Cu", "8e", 0.2929, 0, 0], ["Se", "8g", 0.2302, 0.3648, 0.25]], "relaxed_in": "r²SCAN+rVV10", "starting_structure": "a calculated one from the Alexandria database"}, "ground_state": {"method": "r²SCAN+rVV10", "program": "our DFT code", "energy_above_hull_meV_per_atom": 60, "magnetic_order": "none"}, "notes_on_the_results": {"notes": ["The remaining notes are on the crystal's structure and ground state.", "The crystal's relaxation moved far from the starting structure."]}, "run_times": {"this_property": ["Our DFT code, r²SCAN+rVV10 single point with Bader charges (12 atoms, 120 k-points): 57 s on 4 vCPUs (Intel Xeon)."]}}